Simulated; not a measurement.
{"formula": "Sc2ZrFe4Ge4", "space_group": "Immm", "property": "altermagnetism and spin splitting", "method": {"name": "r²SCAN", "program": "dft", "known_error": "Its classing of a given order agreed with a second analysis for all 137 antiferromagnets in our tests, so it is as sure as the calculated order and structure."}, "notes": ["The remaining notes are on the crystal's structure and ground state.", "r²SCAN puts the magnetic metals Cr, Fe and Co too low in energy beside many of their compounds, so one that has been made can seem unstable, most of all where that element is among its competing phases.", "r²SCAN can give a metal moments that are too large, or that the real one lacks, and can choose the wrong order."], "caution": "The crystal's structure or ground state is in some doubt; see the notes after the results.", "structure": {"cell": {"a": 3.983, "b": 6.697, "c": 12.986}, "sites": [["Sc", "4i", 0, 0, 0.376], ["Zr", "2b", 0, 0.5, 0.5], ["Fe", "8l", 0, 0.1803, 0.1754], ["Ge", "4g", 0, 0.303, 0], ["Ge", "4j", 0.5, 0, 0.2261]], "relaxed_in": "r²SCAN", "starting_structure": "a calculated one from the Open Quantum Materials Database"}, "values": {"is_altermagnet": false, "largest_spin_moment_within_a_sphere_μB": 2.54, "best_other_order_less_best_altermagnet_meV_per_magnetic_atom": -14}, "ground_state": {"method": "r²SCAN", "program": "dft", "energy_above_hull_meV_per_atom": 42, "magnetic_order": "antiferromagnetic"}, "notes_on_the_results": {"notes": ["In the calculated order, spins are parallel out to 2.41 Å, and opposed in half of the Fe–Fe pairs at 2.93 Å and in all at 3.98 Å. The real crystal's pattern can be another.", "It isn't an altermagnet, since a translation takes one spin's atoms to the other's, which makes the two spins' bands the same at every k-point. Of the orders that were searched, the best altermagnet lies 14 meV per Fe higher.", "The remaining notes are on the crystal's structure and ground state.", "In its magnetic order, a distortion shifts atoms by up to 0.02 Å, which is averaged out in the structure that is given."]}}